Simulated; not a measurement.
{"formula": "Cr2FeIr3", "space_group": "Cmmm", "property": "Bader charges", "method": {"name": "r²SCAN, with Bader's analysis of the density", "program": "our DFT code", "known_error": "In our tests on over 100 crystals, our DFT code's and VASP's mean charges of an element differed by 0.01 e in the median, and by about 0.3 e at most, in perchlorates, where our DFT code's match a calculation with all the electrons."}, "notes": ["Sites are numbered by element in the order of the structure's list, and are given only where an element's atoms differ by 0.05 e or more.", "A Bader charge is not an oxidation state: in a salt it's usually smaller, and in an alloy it also counts how the atoms share the space.", "Our own script averages the atoms' charges, and gives any maximum of the density on a bond between two like atoms of a non-metal or metalloid to those atoms.", "Electrons between the atoms, as in an electride, count as an atom's unless the density has a maximum there.", "The values leave out spin–orbit coupling.", "The remaining notes are on the crystal's structure and ground state.", "r²SCAN can give a metal moments that are too large, or that the real one lacks, and can choose the wrong order.", "r²SCAN's large moments on Cr made several metals' volumes over 5% too large in our tests."], "structure": {"cell": {"a": 3.833, "b": 11.495, "c": 3.653}, "sites": [["Cr", "4i", 0, 0.3329, 0], ["Fe", "2a", 0, 0, 0], ["Ir", "2c", 0.5, 0, 0.5], ["Ir", "4j", 0, 0.1645, 0.5]], "relaxed_in": "r²SCAN", "starting_structure": "a calculated one from the Alexandria database"}, "values": {"mean_charges_e": {"Cr": 0.99, "Fe": 0.63, "Ir": -0.87}, "charges_of_unlike_sites_e": {"Ir1": -0.83, "Ir2": -0.89}, "mean_basin_volumes_Å3": {"Cr": 9.3, "Fe": 9.9, "Ir": 17.3}}, "ground_state": {"method": "r²SCAN", "program": "our DFT code", "energy_above_hull_meV_per_atom": 0, "magnetic_order": "antiferromagnetic"}, "run_times": {"this_property": ["Our DFT code, r²SCAN single point with Bader charges (12 atoms, 540 k-points, spin-polarised): 31 s on 16 vCPUs (AMD EPYC)."]}}